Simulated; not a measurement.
{"material": "amorphous SiO₂/largely crystalline HfO₂ with an oxide layer of 75% Ac and 25% Lu", "family": "dipole layers between amorphous silica and largely crystalline hafnia", "design": {"dopant": "Ac", "codopant": "Lu", "share": 25}, "added_cations_1e14_per_cm2": {"Ac": 5.44, "Lu": 1.81}, "method": "Learned potentials made this structure. NEP89 quenched the two films, and PET-MAD relaxed them, and then, with every mass set to 25 u, melted the middle of the stack at 5000 K, held it at 3200 K for 4.5 ps, cooled it to 1400 K in 9 ps and then to 100 K, and relaxed it. r²SCAN at 500 eV (PAW, Γ point, dipole correction) then relaxed it for up to 12 steps, towards 0.12 eV/Å. Atoms tagged 0 stayed where the potentials put them, and those tagged 2 moved as one body. The undoped stacks' and crystalline oxides' values were calculated beforehand in the DFT code, with the same PAW files. A threshold shift is the vacuum step of a blank, which is the same stack with a layer of HfO₂, less this stack's.", "check_against_measurements": "This method missed its check: for six elements, differences between mean shifts were 0.32 V off, where 0.25 was allowed and predicting no change gives 0.44. That supports a large change's direction, and not its size. The other quantities are unchecked. No measured shift was compared for Ac. No measured shift was compared for Lu.", "limits": "There is no silicon channel, gate metal or fixed charge, and the layer was put at the interface by hand. The potentials have no explicit long-range electrostatics. PET-MAD's energies favour large dipoles more than r²SCAN's do, so it probably exaggerates differences between layers. The slab's free faces can set its gap. The melt's height is fixed by an assumed volume for each oxide, which the added thickness mostly repeats.", "note": "This is one small glass. Its step scatters from glass to glass by 0.6 to 1.2 V, depending on the layer, so only the mean of many is a prediction. A state's shares are as the DFT code divides it among the atoms, and another division would give other shares.", "zero_of_the_shifts": "The blank only adds HfO₂ to HfO₂, which should shift nothing, yet its vacuum step lies 0.26 ± 0.05 V from that of the stack with no layer, for an unknown cause. So the zero of these shifts is unsure by about that much, and those from the blank were mostly more negative than the measured ones.", "threshold_shift_of_all_cells_V": {"mean": -0.499, "standard_error": 0.071, "cells": 128, "mean_from_the_stack_with_no_layer": -0.234}, "r2SCAN": {"vacuum_step_hafnia_less_silica_eV": -2.273, "slab_gap_eV": 3.197, "highest_filled_state_shares": {"O": 0.83, "Si": 0.0, "Hf": 0.01, "Lu": 0.01, "Ac": 0.15}, "lowest_empty_state_shares": {"O": 0.4, "Si": 0.0, "Hf": 0.6, "Lu": 0.0, "Ac": 0.0}, "threshold_shift_V": -0.113, "largest_force_left_eV_per_angstrom": 0.066, "dopants": {"Ac": {"effective_coordination_number": 4.36, "oxygen_bond_angstrom": 2.444, "share_of_its_oxygens_on_Si": 0.44, "share_of_its_oxygens_on_Hf": 0.48}, "Lu": {"effective_coordination_number": 5.47, "oxygen_bond_angstrom": 2.199, "share_of_its_oxygens_on_Si": 0.27, "share_of_its_oxygens_on_Hf": 0.73}}, "Si_O_Si_bridges": 40, "oxygens_on_one_Si": 16, "O_O_bonds": 0}, "structure_from_the_learned_potentials": {"cell_angstrom": [10.5, 10.5, 30.0], "elements": "O Si Si Si O O O Si O O O Si Si O Si O Si Si Si O Si O O Si O O O Si Si O O O O O Si O O Si O O Si O O O O Si O O Si O O O O Si O Si O O O Si Si O O Si O O O O O O O O Hf O O Hf O O O O Hf O O Hf Hf O Hf O O O Hf O Hf O O O O O Hf O Hf O O O Hf O O Hf O O Hf Hf O O Hf O O O O Hf Hf O O O O Hf O Hf O O Hf O O O Hf O O O Hf O Hf O O Hf O O O Lu O O O Ac O O Ac O Ac Ac Lu Ac O O O Ac", "tags": "11100011111001000110111001011001110001011000001100101011000001110010000121212211121221122211111221212111221211112122221122111122221211222222112111111111111111111111", "positions_angstrom": [[2.421, 2.879, 12.179], [3.438, 4.003, 11.531], [6.365, 7.402, 9.324], [1.159, 3.825, 6.12], [6.919, 7.622, 6.136], [6.469, 1.469, 6.357], [10.23, 4.53, 10.174], [1.875, 2.021, 13.457], [0.323, 3.809, 15.553], [10.435, 5.518, 12.927], [7.765, 0.262, 11.272], [8.874, 3.632, 6.445], [10.361, 4.846, 8.621], [7.69, 6.573, 13.155], [3.841, 4.795, 5.924], [1.033, 4.197, 7.707], [7.846, 0.888, 7.034], [8.175, 1.29, 10.08], [4.308, 9.582, 10.228], [4.77, 3.497, 5.525], [4.496, 5.508, 13.753], [9.787, 1.166, 9.961], [6.057, 0.841, 13.329], [8.081, 8.376, 7.019], [1.217, 0.791, 8.357], [5.132, 6.668, 12.797], [1.856, 8.238, 7.537], [6.534, 7.258, 12.267], [0.38, 0.085, 9.532], [8.982, 2.022, 6.739], [10.392, 9.069, 8.989], [4.56, 4.13, 12.763], [5.226, 8.3, 9.972], [5.463, 5.038, 15.007], [2.26, 1.358, 7.254], [3.602, 4.779, 7.523], [3.718, 9.927, 8.747], [9.768, 2.795, 14.77], [2.317, 4.683, 5.331], [7.708, 2.75, 10.452], [9.094, 5.399, 18.922], [7.567, 8.204, 8.579], [1.594, 2.268, 6.105], [10.159, 4.002, 5.494], [4.715, 6.122, 5.602], [6.066, 3.047, 6.408], [2.748, 5.402, 11.292], [5.202, 0.237, 10.895], [0.318, 7.854, 8.013], [0.245, 6.421, 8.786], [1.156, 10.33, 10.904], [8.157, 9.908, 6.478], [0.244, 2.153, 13.597], [4.162, 3.597, 8.465], [0.615, 2.31, 18.074], [6.372, 10.462, 12.04], [7.372, 3.883, 5.884], [3.384, 2.216, 8.066], [7.768, 0.681, 8.62], [3.17, 9.232, 7.371], [5.41, 7.195, 6.612], [4.108, 3.642, 10.082], [6.914, 6.657, 10.699], [1.964, 9.742, 12.18], [5.585, 6.609, 8.127], [2.811, 0.039, 6.478], [3.252, 9.11, 11.365], [9.612, 7.793, 6.892], [8.996, 4.578, 7.768], [4.389, 8.449, 6.68], [5.712, 3.369, 7.98], [6.484, 8.859, 12.363], [4.23, 0.075, 24.24], [1.462, 8.792, 17.351], [5.702, 0.076, 22.855], [3.915, 10.219, 20.713], [2.937, 8.833, 24.612], [8.222, 7.075, 22.661], [4.293, 1.714, 20.642], [9.558, 9.355, 20.655], [1.947, 3.285, 16.817], [8.225, 3.576, 22.662], [9.386, 5.082, 20.524], [4.23, 3.576, 24.243], [6.814, 5.329, 23.146], [7.162, 8.496, 20.931], [1.03, 6.889, 17.642], [5.697, 7.077, 22.853], [0.131, 1.826, 24.663], [0.13, 8.827, 24.665], [8.843, 2.087, 17.818], [10.255, 6.749, 16.093], [0.587, 3.6, 19.991], [8.788, 0.279, 18.631], [4.883, 0.597, 16.682], [2.976, 0.077, 22.654], [5.378, 8.825, 24.668], [8.0, 4.348, 18.364], [9.482, 3.576, 24.243], [0.038, 5.034, 18.31], [1.563, 5.33, 23.141], [3.26, 0.114, 18.913], [8.484, 3.551, 14.174], [7.048, 1.745, 21.041], [1.567, 1.828, 23.14], [0.446, 7.079, 22.85], [6.855, 5.391, 21.062], [6.817, 1.826, 23.148], [1.588, 2.174, 20.967], [9.276, 1.753, 15.913], [5.881, 6.926, 20.165], [9.272, 7.459, 20.8], [5.702, 3.577, 22.856], [1.69, 5.179, 21.05], [1.566, 8.828, 23.138], [0.451, 0.078, 22.849], [0.128, 5.328, 24.666], [5.375, 5.327, 24.669], [2.219, 5.267, 16.728], [3.618, 3.573, 20.7], [9.48, 7.077, 24.242], [8.228, 0.07, 22.662], [4.219, 5.627, 20.428], [4.417, 8.247, 20.491], [2.956, 6.903, 18.507], [7.743, 10.44, 20.336], [2.974, 3.578, 22.659], [9.484, 0.074, 24.242], [8.188, 5.329, 24.616], [8.191, 1.828, 24.617], [5.047, 1.605, 18.451], [2.934, 5.332, 24.612], [2.059, 9.02, 20.996], [4.012, 3.055, 17.128], [6.815, 8.827, 23.146], [2.97, 7.086, 22.656], [0.449, 3.579, 22.85], [2.938, 1.829, 24.611], [4.227, 7.078, 24.241], [5.378, 1.826, 24.668], [2.579, 7.042, 20.482], [5.42, 3.589, 19.467], [8.188, 8.826, 24.619], [7.452, 3.587, 20.339], [2.324, 0.478, 13.18], [6.125, 8.078, 15.831], [5.699, 6.66, 18.255], [4.186, 5.102, 18.068], [0.572, 7.307, 19.69], [2.582, 2.472, 14.886], [6.878, 2.071, 17.819], [5.263, 2.273, 14.952], [2.524, 3.806, 19.022], [3.015, 5.923, 14.183], [8.476, 4.398, 11.881], [1.233, 8.524, 12.879], [4.43, 8.812, 17.097], [0.812, 10.245, 19.061], [0.981, 5.713, 14.7], [0.982, 6.741, 11.316], [5.849, 10.376, 19.475], [9.255, 2.628, 19.849], [8.484, 6.91, 18.996], [7.528, 6.427, 15.582]]}, "structure_after_r2SCAN": {"cell_angstrom": [10.5, 10.5, 30.0], "elements": "O Si Si Si O O O Si O O O Si Si O Si O Si Si Si O Si O O Si O O O Si Si O O O O O Si O O Si O O Si O O O O Si O O Si O O O O Si O Si O O O Si Si O O Si O O O O O O O O Hf O O Hf O O O O Hf O O Hf Hf O Hf O O O Hf O Hf O O O O O Hf O Hf O O O Hf O O Hf O O Hf Hf O O Hf O O O O Hf Hf O O O O Hf O Hf O O Hf O O O Hf O O O Hf O Hf O O Hf O O O Lu O O O Ac O O Ac O Ac Ac Lu Ac O O O Ac", "tags": "11100011111001000110111001011001110001011000001100101011000001110010000121212211121221122211111221212111221211112122221122111122221211222222112111111111111111111111", "positions_angstrom": [[2.499, 2.855, 12.038], [3.527, 3.987, 11.463], [6.367, 7.391, 9.321], [1.159, 3.825, 6.12], [6.919, 7.622, 6.136], [6.469, 1.469, 6.357], [10.289, 4.48, 10.151], [1.934, 2.006, 13.303], [0.263, 3.697, 15.447], [10.419, 5.514, 12.794], [7.819, 0.141, 11.191], [8.874, 3.632, 6.445], [10.361, 4.846, 8.621], [7.652, 6.491, 13.167], [3.841, 4.795, 5.924], [1.033, 4.197, 7.707], [7.846, 0.888, 7.034], [8.185, 1.258, 10.074], [4.3, 9.547, 10.214], [4.77, 3.497, 5.525], [4.411, 5.583, 13.678], [9.795, 1.185, 9.94], [6.14, 0.779, 13.226], [8.081, 8.376, 7.019], [1.217, 0.791, 8.357], [5.104, 6.719, 12.762], [1.856, 8.238, 7.537], [6.55, 7.22, 12.264], [0.377, 0.095, 9.524], [8.982, 2.022, 6.739], [10.392, 9.069, 8.989], [4.601, 4.162, 12.764], [5.214, 8.268, 9.959], [5.208, 5.255, 15.105], [2.26, 1.358, 7.254], [3.602, 4.779, 7.523], [3.718, 9.927, 8.747], [9.775, 2.697, 14.552], [2.317, 4.683, 5.331], [7.64, 2.673, 10.494], [9.48, 5.449, 18.545], [7.567, 8.204, 8.579], [1.594, 2.268, 6.105], [10.159, 4.002, 5.494], [4.715, 6.122, 5.602], [6.066, 3.047, 6.408], [2.899, 5.381, 11.101], [5.213, 0.188, 10.868], [0.318, 7.854, 8.013], [0.245, 6.421, 8.786], [1.182, 10.364, 10.875], [8.157, 9.908, 6.478], [0.296, 2.15, 13.381], [4.162, 3.597, 8.465], [0.853, 2.174, 17.772], [6.426, 10.382, 11.95], [7.372, 3.883, 5.884], [3.384, 2.216, 8.066], [7.768, 0.681, 8.62], [3.17, 9.232, 7.371], [5.41, 7.195, 6.612], [4.255, 3.567, 10.076], [6.917, 6.631, 10.686], [1.954, 9.731, 12.143], [5.585, 6.609, 8.127], [2.811, 0.039, 6.478], [3.221, 9.05, 11.32], [9.612, 7.793, 6.892], [8.996, 4.578, 7.768], [4.389, 8.449, 6.68], [5.712, 3.369, 7.98], [6.527, 8.808, 12.321], [4.589, 0.134, 23.855], [1.945, 8.786, 16.981], [6.062, 0.135, 22.47], [4.289, 10.311, 20.34], [3.297, 8.892, 24.227], [8.582, 7.133, 22.276], [4.602, 1.846, 20.287], [9.882, 9.391, 20.328], [2.125, 3.266, 16.572], [8.585, 3.634, 22.277], [9.793, 5.258, 20.163], [4.589, 3.634, 23.858], [7.173, 5.387, 22.762], [7.489, 8.503, 20.524], [1.404, 6.928, 17.311], [6.056, 7.136, 22.468], [0.49, 1.884, 24.278], [0.49, 8.886, 24.28], [9.23, 2.085, 17.514], [10.443, 6.798, 15.934], [0.867, 3.66, 19.739], [9.139, 0.284, 18.299], [5.458, 0.743, 16.447], [3.336, 0.135, 22.269], [5.737, 8.883, 24.283], [8.356, 4.474, 17.922], [9.841, 3.634, 23.858], [0.432, 4.988, 18.004], [1.923, 5.389, 22.756], [3.614, 0.232, 18.544], [8.424, 3.414, 14.028], [7.371, 1.798, 20.702], [1.926, 1.886, 22.755], [0.805, 7.138, 22.465], [7.209, 5.401, 20.634], [7.176, 1.884, 22.763], [1.863, 2.171, 20.63], [9.294, 1.567, 15.615], [6.184, 6.924, 19.756], [9.594, 7.492, 20.401], [6.061, 3.636, 22.471], [2.054, 5.227, 20.68], [1.926, 8.887, 22.754], [0.81, 0.136, 22.464], [0.488, 5.386, 24.281], [5.735, 5.386, 24.284], [2.414, 5.232, 16.337], [3.908, 3.747, 20.269], [9.839, 7.135, 23.858], [8.587, 0.128, 22.277], [4.573, 5.737, 20.265], [4.74, 8.315, 19.995], [3.328, 6.799, 18.142], [8.051, 10.492, 19.96], [3.334, 3.637, 22.274], [9.844, 0.132, 23.857], [8.548, 5.387, 24.231], [8.55, 1.887, 24.232], [5.308, 1.719, 18.156], [3.294, 5.391, 24.227], [2.431, 9.079, 20.633], [4.218, 3.006, 16.783], [7.175, 8.885, 22.761], [3.33, 7.144, 22.272], [0.809, 3.637, 22.465], [3.298, 1.888, 24.226], [4.586, 7.137, 23.856], [5.738, 1.884, 24.284], [2.958, 7.109, 20.097], [5.583, 3.769, 18.979], [8.548, 8.884, 24.234], [7.614, 3.566, 19.767], [2.386, 0.46, 13.114], [6.441, 8.344, 15.568], [6.06, 6.627, 17.845], [4.511, 5.15, 17.3], [0.949, 7.401, 19.296], [2.621, 2.502, 14.705], [7.29, 2.206, 18.052], [5.665, 2.414, 14.659], [2.751, 3.806, 18.655], [2.879, 5.977, 13.83], [8.477, 4.452, 11.744], [1.188, 8.55, 12.845], [4.69, 8.986, 16.789], [1.137, 10.241, 18.73], [0.95, 5.583, 14.533], [1.144, 6.751, 11.262], [6.141, 10.434, 19.221], [9.539, 2.767, 19.524], [8.885, 6.98, 18.546], [7.787, 6.647, 15.626]]}, "run_times": ["melt and quench of 2 cells with the learned potential PET-MAD, 64 runs (164 atoms): 3,224 to 7,169 s each on 4 vCPUs (AMD EPYC, Intel Xeon).", "r²SCAN relaxation, 128 runs (164 atoms): 343 to 2,541 s each on 16 vCPUs (AMD EPYC, Intel Xeon).", "HSE06 single point, 4 runs (164 atoms): 760 to 2,092 s each on 16 vCPUs (AMD EPYC, Intel Xeon)."]}